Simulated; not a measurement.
{"formula": "Ni5RhZn4", "space_group": "P4/mmm", "property": "Bader charges", "method": {"name": "r²SCAN, with Bader's analysis of the density", "program": "our DFT code", "known_error": "In our tests on over 100 crystals, our DFT code's and VASP's mean charges of an element differed by 0.01 e in the median, and by about 0.3 e at most, in perchlorates, where our DFT code's match a calculation with all the electrons."}, "notes": ["Sites are numbered by element in the order of the structure's list, and are given only where an element's atoms differ by 0.05 e or more.", "A Bader charge is not an oxidation state: in a salt it's usually smaller, and in an alloy it also counts how the atoms share the space.", "Our own script averages the atoms' charges, and gives any maximum of the density on a bond between two like atoms of a non-metal or metalloid to those atoms.", "Electrons between the atoms, as in an electride, count as an atom's unless the density has a maximum there.", "The remaining notes are on the crystal's structure and ground state.", "r²SCAN can give a metal moments that are too large, or that the real one lacks, and can choose the wrong order."], "caution": "The crystal's structure or ground state is in some doubt; see the notes after the results.", "values": {"mean_charges_e": {"Ni": -0.15, "Rh": -0.17, "Zn": 0.23}, "charges_of_unlike_sites_e": {"Ni1": -0.23, "Ni2": -0.23, "Ni3": -0.02}, "mean_basin_volumes_Å3": {"Ni": 11.7, "Rh": 14.3, "Zn": 11.2}}, "structure": {"cell": {"a": 2.656, "c": 16.643}, "sites": [["Ni", "1a", 0, 0, 0], ["Ni", "2g", 0, 0, 0.196], ["Ni", "2g", 0, 0, 0.3948], ["Rh", "1d", 0.5, 0.5, 0.5], ["Zn", "2h", 0.5, 0.5, 0.098], ["Zn", "2h", 0.5, 0.5, 0.2942]], "relaxed_in": "r²SCAN", "starting_structure": "a calculated one from the Alexandria database"}, "ground_state": {"method": "r²SCAN", "program": "our DFT code", "energy_above_hull_meV_per_atom": 61, "magnetic_order": "ferromagnetic", "kind_of_order_is_decided_in_this_method": false}, "notes_on_the_results": {"notes": ["The remaining notes are on the crystal's structure and ground state.", "The magnetic order is undecided, since the lowest states are too close to rank with confidence.", "The ground state leaves out spin–orbit coupling, which is strong on Rh, and can change or remove the moments, and with them the order and any gap."]}, "run_times": {"this_property": ["Our DFT code, r²SCAN single point with Bader charges (10 atoms, 784 k-points, spin-polarised): 2.8 min on 4 vCPUs (AMD EPYC)."]}}